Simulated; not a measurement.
{"formula": "Ca5Zn", "space_group": "P4/mmm", "property": "orbital make-up of the electronic states", "method": {"name": "r²SCAN, with Löwdin's projections of the states", "program": "our DFT code", "known_error": "In our tests on 61 crystals, our DFT code and VASP agreed within 0.05 eV on a centre and 1 point on a share nine times in ten, but another choice of orbitals often changes a share by 10 to 60% of itself, and typically moves a centre by 0.1 eV, or by 0.3 for an early metal's d and 0.7 for a metal's p."}, "notes": ["Our DFT code projects the states on free atoms' orbitals, made orthogonal by Löwdin's method, and our own script averages over energy, so counts and shares are approximate.", "A shell's centre is the mean energy of the middle 80% of its filled states, over all its element's atoms, and its marks are the means around their 10% and 90% points. Its count includes its share of the bonds, so a formally empty shell has one too.", "In our tests against measurement (in arXiv:1505.05245 and arXiv:2007.11150), r²SCAN put the d states of Zn and Cd 1.6 to 3.2 eV too high.", "Energies are from the Fermi level, and states are counted down to −17 eV. A shell may have gaps between its marks, so its centre is a mean and needn't be a level. Weight in a distant band can pull a mark far out, and the centre too.", "Densities of states are of both spins, and are converged to about 5%, except beside narrow peaks and in dips. Those at the Fermi level are averaged over about 0.1 eV, so beside a steep edge they take in its tail.", "The rest of the states lies in shells that aren't named, such as most elements' outer s, or in no orbital, as between the atoms. Most metals' empty p shells aren't projected on, so their neighbours' counts and shares take in part of that weight.", "The empty d shell of Ca is projected on for the shares, and not for the counts.", "The d shell of Ca is wide enough to take in part of the neighbours' states, so its weight at the Fermi level can be too high."], "values": {"filled_shells": {"Zn 3d": {"electrons_per_atom": 10.0, "centre_eV": -7.12, "lower_mark_eV": -7.2, "upper_mark_eV": -7.1}}, "states_at_the_fermi_level_per_eV_per_atom": 1.14, "mean_states_per_eV_per_atom_in_ranges_from_the_fermi_level": {"−1.5 to 0 eV": 0.72, "−0.3 to 0 eV": 1.07, "0 to 0.3 eV": 0.88, "0 to 1.5 eV": 1.22}, "shares_at_the_fermi_level_percent": {"Ca 3d": 67, "the rest": 33}, "states_at_the_fermi_level_per_eV_per_atom_of_its_element": {"Ca 3d": 0.91, "Zn 3d": 0.007}}, "structure": {"cell": {"a": 3.795, "c": 15.236}, "sites": [["Ca", "1a", 0, 0, 0], ["Ca", "2g", 0, 0, 0.3857], ["Ca", "2h", 0.5, 0.5, 0.1918], ["Zn", "1d", 0.5, 0.5, 0.5]], "relaxed_in": "r²SCAN", "starting_structure": "a calculated one from the Alexandria database"}, "ground_state": {"method": "r²SCAN", "program": "our DFT code", "energy_above_hull_meV_per_atom": 12, "magnetic_order": "none"}, "notes_on_the_results": {"notes": ["Within 1.5 eV of the Fermi level the density of states, per eV and atom and averaged over about 0.1 eV, is highest (1.85) at +1.25 eV. Within 1.5 eV of the Fermi level it is lowest (0.50) at the lower end of that range."]}, "run_times": {"this_property": ["Our DFT code, r²SCAN single point with density of states, 2 runs (6 atoms, 243 k-points, 1,445-point k-mesh for the density of states): 16 to 27 s each on 4 vCPUs (AMD EPYC).", "Of these, the runs added for the analysis of the shells (methods run: r²SCAN) used 64 vCPU-seconds.", "Of these, the runs added for the analysis of the Fermi level (methods run: r²SCAN) used 1.8 vCPU-minutes.", "A calculation may also rest on runs that weren't added for it."]}}